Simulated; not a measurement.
{"formula": "CaAuSi2", "space_group": "P2_1/m", "property": "plasma frequency and Fermi velocity", "method": {"name": "r²SCAN", "program": "The DFT code and BoltzTraP2 26.3.1", "known_error": "In our tests on 28 metals, its plasma frequencies missed the measured ones by 13% in the median and were mostly too high, most of all in the magnets Fe and FeSn, at 1.7 and 2.6 times the measured."}, "notes": ["BoltzTraP2 interpolated the bands from 376 irreducible k-points. The sums over the Fermi surface are at 300 K, without spin–orbit coupling. The plasma frequency is Drude's, unscreened. All electrons are taken to have one mean free path λ, which isn't calculated. Correlations that make electrons heavier are left out."], "structure": {"cell": {"a": 4.35, "b": 3.879, "c": 9.406, "beta": 99.13}, "sites": [["Ca", "2e", 0.063, 0.25, 0.1947], ["Au", "2e", 0.4153, 0.25, 0.6696], ["Si", "2e", 0.4647, 0.25, 0.9306], ["Si", "2e", 0.8308, 0.25, 0.5131]], "relaxed_in": "r²SCAN", "starting_structure": "a calculated one from the Alexandria database"}, "values": {"plasma_frequency_eV": 3.57, "rms_fermi_velocity_1e5_m_per_s": 6.67, "resistivity_times_mean_free_path_1e-16_ohm_m2": 29.0, "lowest_plasma_frequency_eV": 2.06, "highest_plasma_frequency_eV": 5.0, "resistivity_times_mean_free_path_along_best_axis_1e-16_ohm_m2": 15.8, "resistivity_times_mean_free_path_along_worst_axis_1e-16_ohm_m2": 70.2}, "ground_state": {"method": "r²SCAN", "program": "dft", "energy_above_hull_meV_per_atom": 62, "magnetic_order": "none"}, "notes_on_the_results": {"notes": ["The plasma frequency is 5.00 eV along b, 2.98 at 6° from a and 2.06 at 6° from the normal to the ab plane, with a root mean square of 3.57. On their own k-mesh, these sums have 0.21 states per eV and atom at the Fermi level.", "The resistivity times λ is 15.8 × 10⁻¹⁶ Ω m² along b, 38.5 at 14° from a and 70.2 at 14° from the normal to the ab plane, with a harmonic mean of 29.0."]}, "run_times": {"this_property": ["r²SCAN single point with band energies, 3 runs (8 atoms, 270 k-points): from 6 s (bands at 130 k-points) to 10 s (bands at 376 k-points) on 16 vCPUs (AMD EPYC), summing to 22 s.", "BoltzTraP2, band interpolation and Boltzmann transport, 2 runs (8 atoms, 2 bands): 3 s (130 irreducible k-points) and 4 s (376 irreducible k-points) on 4 vCPUs (AMD EPYC).", "Together these used 6.3 vCPU-minutes."]}}